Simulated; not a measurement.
{"fragment": "SiH3SiH2SiH2", "formula": "Si3H7", "covered_by": "O*, 12 in the cell, or 12.3 a nm²", "face": "CsCl-type RuSi(110)", "about": "Part of a network of reactions for the thermal atomic layer deposition of RuSi on itself. The slab was cut from the crystal at rev-vdW-DF2's lattice (a = 2.931 Å), and is 6.3 Å thick, with its lowest 50% of atoms held and Ru and Si outermost. In rev-vdW-DF2 it had the lowest surface energy of 8 endings of 5 low-index faces that aren't polar, each in its smallest cell, at chemical potentials midway between those of the film's equilibria with its two neighbouring solids. In rev-vdW-DF2's tests of this slab with Cl, CO and an adatom, a finer k-mesh than the energies' moved an energy of adsorption by up to 0.03 eV (1.5%), a wider cell (where the site was the same) by 0.02 eV (1.1%), and more held layers by 0.04 eV (2.2%), where the percentages are of those energies' mean size. The film is taken to be this form of the crystal, though it may grow in another, or be amorphous.", "method": "Plane-wave PAW DFT in our DFT code. rev-vdW-DF2 made the structures and vibrations, from starts that learned potentials proposed, and r²SCAN+rVV10, optB88-vdW and RPBE are single points on those structures. optB88-vdW is close kin to rev-vdW-DF2, so their agreement shows little. RPBE has no dispersion, so it binds large fragments too weakly, to the slab and to each other. A star marks what is adsorbed. Energies are electronic, with no zero-point energy unless they say so. PET-MAD ran with D3 dispersion. The slab is Ru32Si32, with its lowest 32 atoms held, in a cell of 0.97 nm² by 25 Å, with a dipole correction. Its k-mesh is 2×2 shifted for structures and 3×3 for energies, which are extrapolated from a Gaussian smearing of 0.2 eV. Each energy had a search for lower electronic states. rev-vdW-DF2's also tested for a magnet, and the other methods have spin only where it found one. In a bond or a structure the slab's atoms are marked (s) and the layer's (l), and z is from the slab's highest atom under the layer alone. Atoms count as bonded within 1.22 times the sum of their covalent radii plus 0.1 Å, and hollows of different stacking aren't told apart. Wavenumbers are with the slab held still, so by the reduced mass the stretch of a bond to one of its atoms is too low, by up to about half where that atom is much the lighter. The layer is held still too, so the stretch of a heavy atom's bond to one of its light atoms can be several times too low. The layer's copies are spectators, and whatever the equation names is added to them. Every structure has that same count, which stay whole on the slab but are arranged anew, and its energy is taken against the layer alone, as its own search arranged it, which needn't be the lowest way. What is added can squeeze the spectators into the rest of a small cell, which can cost more than on a wide face at this coverage. Only a metal atom that is added, bare or in a complex, may bond to spectators, and not if one of its ligands is their like. Any other bond to one counts as another species, and so as another step. Whether such a layer would form, or last at a process's temperature, isn't tested here.", "the_layer_alone_in_rev-vdW-DF2": {"copies_by_their_bonds": {"O to 2 Si": 6, "O to 2 Ru and 1 Si": 4, "O to 1 Ru and 2 Si": 2}, "it_rebuilds_the_face": "It moves atoms of the slab by up to about 1.5 Å."}, "known_errors": ["Against 9 binding energies of H, O and small molecules on Ru, Rh and Ir, derived from measurements, the mean absolute error was 0.33 eV (29% of the mean size) in rev-vdW-DF2, 0.49 (43%) in r²SCAN+rVV10, 0.33 (29%) in optB88-vdW and 0.29 (25%) in RPBE. In rev-vdW-DF2, all of them were too strong. RPBE's error is mostly that of NH₃ and two alkanes, which it binds too weakly or not at all. In rev-vdW-DF2, 7 differences between them of over 0.2 eV (0.61 on average) were 25% off, and 100% had the right sign. So rev-vdW-DF2 missed our pass mark (0.2 eV and 25%, with differences under 50% off and 85% right in sign). Trends between faces are barely tested. No measured case had a halogen, a precursor or a large ligand, or was on Mo or a compound.", "That check is of clean faces. Among spectators only two values were checked, water's binding among O on Ru and CO's barrier to burning among O on Rh (with 0.44 of a layer, against the measured 0.5), and the mean absolute error was 0.18 eV (20% of the mean size) in rev-vdW-DF2, 0.33 (37%) in r²SCAN+rVV10, 0.18 (21%) in optB88-vdW and 0.27 (30%) in RPBE. These are too few for a pass.", "A lower arrangement may exist. A fragment that is no step's reactant has seldom had such a start.", "Of 161 random states and tops on covered faces, a search twice as long from another seed found one lower by over 0.1 eV for 29 (18%), by 1.12 eV at most, and only a higher one for 25. It found one for 1 of the 2 that had none.", "In 14 random cases with no spin in the narrower cells, VASP's r²SCAN+rVV10 gave the saddles' heights over their two ends within 0.008 eV of this program's on average (1.0% of their mean size), and 0.04 eV at worst."], "search": "The learned potential PET-MAD relaxed 128 starts, and then 64 changes to the lowest. Some were set aside, as it bonded to a spectator (77 starts); one of the slab's atoms left its site (11 starts); it broke up (6 starts). Another learned potential relaxed the lowest again. DFT relaxed 2 of the proposed structures.", "reaction": "3 SiH4(g) → SiH3SiH2SiH2* + 2.5 H2(g)", "its_energy_eV": {"covered": {"rev-vdW-DF2": -0.22, "r²SCAN+rVV10": -0.27, "optB88-vdW": -0.19, "RPBE": 0.89, "range": "1.16 eV, 296% of their mean size (0.08 eV without RPBE)", "signs": "differ, but only by RPBE's"}, "clean": {"rev-vdW-DF2": -3.32, "r²SCAN+rVV10": -3.55, "optB88-vdW": -2.93, "RPBE": -1.91}}, "rise_from_the_clean_face_eV": {"rev-vdW-DF2": 3.1, "r²SCAN+rVV10": 3.28, "optB88-vdW": 2.75, "RPBE": 2.8, "range": "0.53 eV, 18% of their mean size (0.53 eV without RPBE)", "signs": "agree"}, "in_rev-vdW-DF2": {"bonded": "Si to 2 Ru and 2 Si; H to 1 Ru", "bonded_on_the_clean_face": "Si to 2 Ru (×3); H to 1 Ru", "bonds_to_the_slab_Å": {"Si1–Ru(s)": [2.48, 2.65], "Si1–Si(s)": [2.64, 2.69], "H2–Ru(s)": [1.7]}, "own_bonds_Å": {"Si1–H2": 1.69, "Si1–H3": 1.51, "Si1–Si4": 2.37, "Si4–H5": 1.49, "Si4–H6": 1.5, "Si4–Si7": 2.37, "Si7–H8": 1.49, "Si7–H9": 1.49, "Si7–H10": 1.49}, "bader_charge_e": 0.25, "bader_charges_e": {"Si1": 1.12, "Si4": 1.33, "Si7": 2.0}, "work_function_eV": {"the_layer_alone": 5.44, "with_it": 5.26}, "wavenumbers_cm-1": "43 63 91 96 107 144 180 257 354 371 393 438 482 501 603 636 674 739 839 881 914 921 1244 1607 2069 2116 2143 2152 2166 2180", "to_the_nearest_spectators_Å": ["H2–O(l) 2.36", "Si1–O(l) 3.01", "H5–O(l) 3.05"], "structure_Å": "Si1 0.00 0.00 0.65; H2 -1.35 1.01 0.62; H3 0.74 0.92 1.59; Si4 -0.76 -1.70 2.11; H5 -1.42 -2.85 1.41; H6 0.48 -2.21 2.78; Si7 -2.20 -0.78 3.75; H8 -1.53 -0.89 5.07; H9 -3.48 -1.55 3.78; H10 -2.49 0.65 3.46; Si(s) 0.85 1.62 -1.25; Si(s) -0.96 -1.23 -1.53; Ru(s) 1.45 -0.73 -1.22; Ru(s) -1.63 1.23 -1.05; O(l) -3.23 2.29 1.28; O(l) 1.16 -2.66 -0.15; O(l) -3.39 -4.69 -0.02"}, "notes_on_the_results": {"doubts": ["SiH3SiH2SiH2*, with the layer, moves an atom of the slab by about 2.11 Å, so it doesn't simply lie on the face as that was cut."]}, "run_times": ["a search for a fragment's layers with the learned potential PET-MAD (84 atoms): 2,364 s on 16 vCPUs (AMD EPYC).", "anneals by molecular dynamics, and relaxations with a learned potential, and not DFT (76 atoms): 105 s on one shared H100.", "relaxations with a learned potential, and not DFT, 2 runs (76 to 86 atoms): 2 to 3 s each on one shared H100.", "rev-vdW-DF2 relaxation of a slab in our DFT code, 6 runs (76 to 86 atoms): 90 to 165 s each on 16 vCPUs (AMD EPYC, Intel Xeon).", "rev-vdW-DF2 single point on a slab in our DFT code, with a search for lower electronic states, 6 runs (76 to 86 atoms): 23 to 513 s each on 16 vCPUs (AMD EPYC, Intel Xeon).", "a search for a fragment's poses with the learned potential PET-MAD (74 atoms): 651 s on 16 vCPUs (AMD EPYC).", "a search for a fragment's poses among spectators with the learned potential PET-MAD (86 atoms): 605 s on 16 vCPUs (AMD EPYC).", "r²SCAN+rVV10 single point on a slab in our DFT code, with a search for lower electronic states, 3 runs (76 to 86 atoms): 94 to 154 s each on 16 vCPUs (AMD EPYC, Intel Xeon).", "optB88-vdW single point on a slab in our DFT code, with a search for lower electronic states, 3 runs (76 to 86 atoms): 47 to 50 s each on 16 vCPUs (AMD EPYC, Intel Xeon).", "RPBE single point on a slab in our DFT code, with a search for lower electronic states, 3 runs (76 to 86 atoms): 24 to 37 s each on 16 vCPUs (AMD EPYC, Intel Xeon).", "rev-vdW-DF2 force constants of an adsorbate by finite differences in our DFT code, 2 runs (86 atoms): 267 to 293 s each on 16 vCPUs (AMD EPYC)."]}